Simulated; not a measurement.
{"formula": "AgFeO2", "space_group": "R-3m", "property": "phonon spectrum", "method": {"name": "harmonic phonons by finite displacements in r²SCAN+U", "program": "The DFT code for the forces and phonopy 4.13 for the interpolation, with our own scripts for the force constants and sums", "known_error": "In our tests of r²SCAN on magnetic insulators, mostly with a U, the highest optical frequency at Γ, without any longitudinal shift, was typically 1% from the measured one and at worst 35% (17 crystals), and the entropy, which lacks the spins' part, up to 22% too low (4)."}, "notes": ["The force constants are from frozen waves at 14 distinct wavevectors, on a superlattice that is at least 12 Å across.", "In its magnetic state the force constants repeat in a cell 2 times the primitive one, in which modes are counted.", "The LO–TO splitting is from Born charges and ε∞ found by perturbation theory with PBEsol+U, on the crystal as relaxed in PBEsol+U, with a U of 3.5 eV on Fe, so the longitudinal modes and the highest frequency are less sure than the rest.", "The modes are counted in a larger cell than the crystal's primitive one, and each wave holds several of the crystal's own. So Γ, the zone's boundary and a wave that doubles the cell are here the larger cell's, and no frequency counts as the crystal's value at one of those.", "The sums over the modes are given whether or not the crystal survives to each temperature, and leave out anharmonicity, thermal expansion and the spins' part.", "An instability between the calculated wavevectors could be missed, as could a weak one to a uniform strain.", "The Debye temperature is that of a Debye spectrum with the same mean frequency, and can lie far from the usual one, which rests on the sound waves.", "The dispersion's lines are in the reciprocal axes of the conventional cell, and run from Γ up to the wave that doubles the cell in which modes are counted, so each point also has the modes that are folded onto it. A point with * is interpolated, which is least sure for the lowest branches, and can make a real mode imaginary. At ζ = 0 the longitudinal modes have their shift for that direction. The moments make some equivalent directions unlike. Each line is only one of those, and its indices don't say which.", "Wavevectors q are in the reciprocal axes of the conventional cell.", "The remaining notes are on the crystal's structure and ground state.", "In our tests on oxides, the gap in r²SCAN with a U missed measured ones by 0.5 eV on average, and was about as often too wide as too narrow.", "r²SCAN+U can choose the wrong magnetic order, or give one to a crystal that really has none."], "caution": "The crystal's structure or ground state is in some doubt; see the notes after the results.", "structure": {"cell": {"a": 3.043, "c": 18.672}, "sites": [["Ag", "3a", 0, 0, 0], ["Fe", "3b", 0, 0, 0.5], ["O", "6c", 0, 0, 0.1118]], "relaxed_in": "r²SCAN+U (U = 2.5 eV on Fe)", "starting_structure": "a measured one from the Crystallography Open Database"}, "values": {"has_imaginary_modes": false, "highest_frequency_cm-1": 665, "dispersion_in_the_larger_cell_cm-1": {"(ζ, 0, 0)": {"ζ = 0": [0, 0, 0, 75, 83, 84, 109, 154, 156, 173, 293, 328, 344, 344, 350, 351, 381, 423, 469, 474, 533, 544, 577, 633], "ζ = 3/8*": [73, 80, 100, 101, 106, 123, 168, 176, 205, 207, 320, 338, 339, 347, 386, 396, 401, 413, 471, 485, 547, 557, 569, 577], "ζ = 3/4": [67, 85, 86, 97, 131, 133, 149, 158, 218, 235, 246, 321, 331, 354, 377, 379, 390, 396, 470, 497, 518, 535, 588, 625], "ζ = 9/8*": [54, 64, 79, 87, 100, 115, 123, 149, 178, 205, 246, 318, 337, 344, 367, 370, 391, 412, 419, 467, 552, 569, 572, 649], "ζ = 3/2": [76, 77, 101, 110, 130, 153, 155, 174, 177, 181, 328, 342, 347, 361, 390, 400, 414, 426, 442, 475, 540, 554, 572, 584]}, "(ζ, ζ, 0)": {"ζ = 0": [0, 0, 0, 75, 83, 84, 109, 154, 156, 173, 293, 319, 344, 346, 350, 351, 381, 423, 469, 479, 533, 544, 577, 633], "ζ = 1/6*": [68, 70, 74, 83, 92, 100, 165, 166, 230, 240, 258, 262, 338, 350, 363, 368, 391, 395, 499, 505, 527, 540, 587, 600], "ζ = 1/4": [64, 74, 83, 96, 102, 114, 139, 178, 225, 242, 261, 313, 326, 368, 377, 382, 385, 405, 492, 496, 531, 553, 556, 608], "ζ = 1/3*": [70, 84, 94, 97, 102, 144, 147, 164, 231, 263, 295, 301, 344, 367, 380, 386, 392, 403, 500, 503, 524, 531, 568, 600], "ζ = 1/2": [76, 77, 101, 110, 130, 153, 155, 174, 178, 181, 328, 344, 347, 361, 390, 401, 414, 426, 442, 475, 540, 554, 572, 584]}, "(0, 0, ζ)": {"ζ = 0": [0, 0, 0, 75, 83, 84, 109, 154, 156, 173, 293, 314, 336, 344, 347, 350, 351, 381, 423, 472, 544, 576, 615, 633], "ζ = 3/8*": [9, 9, 53, 75, 81, 81, 108, 145, 164, 174, 287, 312, 334, 344, 346, 353, 354, 383, 424, 466, 547, 576, 616, 641], "ζ = 3/4": [18, 18, 73, 74, 76, 104, 106, 136, 171, 175, 269, 308, 330, 339, 351, 357, 358, 387, 428, 453, 551, 578, 615, 656], "ζ = 9/8*": [27, 28, 64, 64, 76, 102, 131, 150, 175, 175, 242, 304, 327, 335, 356, 360, 361, 390, 432, 442, 553, 580, 611, 664], "ζ = 3/2": [33, 33, 58, 58, 76, 101, 130, 176, 176, 181, 217, 302, 326, 333, 359, 361, 362, 392, 434, 437, 553, 582, 608, 665]}}, "density_of_states": {"bin_width_cm-1": 40, "percent_of_modes": [0, 8, 12, 8, 7, 5, 3, 3, 11, 13, 4, 3, 5, 8, 6, 3, 1]}, "mean_frequency_cm-1": 306, "mean_frequency_by_element_cm-1": {"Ag": 119, "Fe": 239, "O": 433}, "debye_temperature_of_the_mean_frequency_K": 587, "widest_gap_cm-1": 7, "branch_groups": [{"branches": 20, "range_cm-1": [0, 505], "kinetic_energy_percent": {"O": 41, "Ag": 29, "Fe": 29}}, {"branches": 4, "range_cm-1": [512, 665], "kinetic_energy_percent": {"O": 94}}], "zero_point_energy_meV_per_atom": 56.9, "vibrational_free_energy_meV_per_atom": {"50 K": 57, "100 K": 54, "200 K": 42, "298 K": 23, "600 K": -76, "1000 K": -264}, "vibrational_entropy_J_per_K_mol_atoms": {"50 K": 2.2, "100 K": 6.8, "200 K": 15.8, "298 K": 23.2, "600 K": 38.7, "1000 K": 51.0}, "isochoric_heat_capacity_J_per_K_mol_atoms": {"50 K": 4.3, "100 K": 9.4, "200 K": 16.6, "298 K": 20.2, "600 K": 23.6, "1000 K": 24.4}, "isochoric_specific_heat_at_298_K_J_per_g_K": 0.413, "mean_on_site_force_constant_N_per_m": {"Ag": 135, "Fe": 226, "O": 190}, "rms_displacement_along_one_axis_at_298_K_Å": {"Ag": 0.096, "Fe": 0.074, "O": 0.078}, "rms_displacement_along_one_axis_at_0_K_Å": {"Ag": 0.041, "Fe": 0.04, "O": 0.053}, "rms_displacement_by_axis_at_298_K_Å": {"Ag": {"c": 0.072, "perpendicular to c": 0.106}, "Fe": {"c": 0.085, "perpendicular to c": 0.068}, "O": {"c": 0.076, "perpendicular to c": 0.079}}}, "ground_state": {"method": "r²SCAN+U", "program": "dft", "energy_above_hull_meV_per_atom": 0, "magnetic_order": "antiferromagnetic"}, "notes_on_the_results": {"notes": ["At Γ the optical modes are at 75, 83, 84, 109, 154, 156, 173, 293, 314, 336, 344, 347, 350, 351, 381, 423, 471, 533, 544, 577 and 633 cm⁻¹. That is without the field of a longitudinal wave, which raises no mode above the highest.", "On the zone's boundary, where a wave doubles the cell, the lowest mode at each point is 33 cm⁻¹ at q = (0, 0, 3/2), 63 cm⁻¹ at q = (1/4, 0, 1/4), 67 cm⁻¹ at q = (0, 1/4, 5/4), 76 cm⁻¹ at q = (1/2, 0, 1/2) and 83 cm⁻¹ at q = (1/4, 1/4, 3/4). The softest has 65% of its kinetic energy on Fe and 35% on O, and moves the atoms mostly perpendicular to c.", "The forces are those of its calculated antiferromagnetic order at 0 K.", "The remaining notes are on the crystal's structure and ground state.", "In its magnetic order, a distortion strains the crystal by up to 0.2%, which is averaged out in the structure that is given."]}, "run_times": {"this_property": ["r²SCAN+U single point, 153 runs (spin-polarised): from 17 s (16 atoms, 144 k-points) to 8.8 min (64 atoms, 36 k-points) on 16 vCPUs, summing to 7.3 h.", "PBEsol+U single point (16 atoms, 48 k-points, spin-polarised): 17 s on 4 vCPUs (AMD EPYC).", "PBEsol+U single point (16 atoms, 216 k-points, spin-polarised): 14 s on 16 vCPUs (AMD EPYC).", "PBEsol+U relaxation (16 atoms, 48 k-points, spin-polarised, 5 steps): 12 s on 16 vCPUs (AMD EPYC).", "PBEsol+U single point with band energies, 2 runs (16 atoms, 216 k-points, spin-polarised): 17 s (bands at 116 k-points) and 19 s (bands at 57 k-points) on 16 vCPUs (AMD EPYC).", "PBEsol+U DFPT permittivity and Born charges with their ground state (16 atoms, 120 k-points, 672-point k-mesh for the field's response in a reduced basis, spin-polarised): 12 min on 32 vCPUs (Intel Xeon).", "phonopy, phonon spectrum and thermal properties from given force constants (8 atoms): 4 s on 4 vCPUs (Intel Xeon).", "phonopy, phonon density of states from given force constants (8 atoms): 2 s on 4 vCPUs (Intel Xeon).", "phonopy, phonon dispersion from given force constants (8 atoms): 2 s on 4 vCPUs (Intel Xeon).", "Together these used 123 vCPU-hours."]}}